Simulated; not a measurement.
{"formula": "Yb2Fe3Si5", "space_group": "P4/mnc", "property": "orbital make-up of the electronic states", "method": {"name": "r²SCAN, with Löwdin's projections of the states", "program": "our DFT code", "known_error": "In our tests on 61 crystals, our DFT code and VASP agreed within 0.05 eV on a centre and 1 point on a share nine times in ten, but another choice of orbitals often changes a share by 10 to 60% of itself, and typically moves a centre by 0.1 eV, or by 0.3 for an early metal's d and 0.7 for a metal's p."}, "notes": ["Our DFT code projects the states on free atoms' orbitals, made orthogonal by Löwdin's method, and our own script averages over energy, so counts and shares are approximate.", "A shell's centre is the mean energy of the middle 80% of its filled states, over all its element's atoms, and its marks are the means around their 10% and 90% points. Its count includes its share of the bonds, so a formally empty shell has one too.", "Energies are from the Fermi level, and states are counted down to −12 eV, or −17 for Yb 5d and Si 3p. A shell may have gaps between its marks, so its centre is a mean and needn't be a level. Weight in a distant band can pull a mark far out, and the centre too.", "Densities of states are of both spins, and are converged to about 5%, except beside narrow peaks and in dips. Those at the Fermi level are averaged over about 0.1 eV, so beside a steep edge they take in its tail.", "The rest of the states lies in shells that aren't named, such as most elements' outer s, or in no orbital, as between the atoms. Most metals' empty p shells aren't projected on, so their neighbours' counts and shares take in part of that weight.", "The d shell of Yb is wide enough to take in part of the neighbours' states, so its weight in the filled states and at the Fermi level can be too high.", "These states are calculated without spin–orbit coupling, which would split Yb 4f.", "The remaining notes are on the crystal's structure and ground state.", "r²SCAN binds trivalent Yb too weakly, by about 0.6 eV for each Yb atom beyond its usual error, and divalent YbCl₂ by 0.4, in our tests against measurement. It also puts Yb's filled 4f levels too high, which narrows the gap of a compound of divalent Yb or closes it.", "r²SCAN can give a metal moments that are too large, or that the real one lacks, and can choose the wrong order."], "caution": "The crystal's structure or ground state is in some doubt; see the notes after the results.", "structure": {"cell": {"a": 10.376, "c": 5.346}, "sites": [["Yb", "8h", 0.07, 0.2349, 0], ["Fe", "4d", 0, 0.5, 0.25], ["Fe", "8h", 0.3551, 0.6211, 0], ["Si", "4e", 0, 0, 0.2613], ["Si", "8g", 0.1787, 0.6787, 0.25], ["Si", "8h", 0.1861, 0.4756, 0]], "relaxed_in": "r²SCAN", "starting_structure": "a calculated one from the Materials Project"}, "values": {"filled_shells": {"Yb 5d": {"electrons_per_atom": 2.4, "centre_eV": -3.95, "lower_mark_eV": -9.8, "upper_mark_eV": -0.8}, "Yb 4f": {"electrons_per_atom": 13.6, "centre_eV": -0.41, "lower_mark_eV": -0.6, "upper_mark_eV": -0.3}, "Fe 3d": {"electrons_per_atom": 7.0, "centre_eV": -2.14, "lower_mark_eV": -4.3, "upper_mark_eV": -0.6}, "Si 3p": {"electrons_per_atom": 2.8, "centre_eV": -3.93, "lower_mark_eV": -8.2, "upper_mark_eV": -1.3}}, "states_at_the_fermi_level_per_eV_per_atom": 0.57, "mean_states_per_eV_per_atom_in_ranges_from_the_fermi_level": {"−1.5 to 0 eV": 2.5, "−0.3 to 0 eV": 1.67, "0 to 0.3 eV": 0.51, "0 to 1.5 eV": 0.49}, "shares_at_the_fermi_level_percent": {"Fe 3d": 41, "Yb 4f": 33, "Si 3p": 12, "Yb 5d": 10, "the rest": 4}, "states_at_the_fermi_level_per_eV_per_atom_of_its_element": {"Yb 5d": 0.29, "Yb 4f": 0.92, "Fe 3d": 0.78, "Si 3p": 0.13}}, "ground_state": {"method": "r²SCAN", "program": "our DFT code", "energy_above_hull_meV_per_atom": 0, "magnetic_order": "ferrimagnetic", "kind_of_order_is_decided_in_this_method": false}, "notes_on_the_results": {"notes": ["Within 1.5 eV of the Fermi level the density of states, per eV and atom and averaged over about 0.1 eV, is highest (9.36) at −0.40 eV. It stays above half of that from −0.53 to −0.28 eV. Within 1.5 eV of the Fermi level it is lowest (0.36) at +0.90 eV.", "The remaining notes are on the crystal's structure and ground state.", "The magnetic order is undecided, since the lowest states are too close to rank with confidence.", "In its magnetic order, a distortion shifts atoms by up to 0.01 Å, which is averaged out in the structure that is given.", "Spin–orbit coupling takes the ground state's density of states at the Fermi level from 0.57 to 1.07 per eV per atom. So large a change may come from a sharp peak, and is then unreliable."]}, "run_times": {"this_property": ["Our DFT code, r²SCAN single point with density of states, with its SCF unconverged (40 atoms, 112 k-points, 588-point k-mesh for the density of states, spin-polarised): 45 min on 16 vCPUs (Intel Xeon).", "Our DFT code, r²SCAN single point with density of states (40 atoms, 112 k-points, 588-point k-mesh for the density of states, spin-polarised): 92 min on 32 vCPUs (Intel Xeon).", "Together these used 61 vCPU-hours."]}}